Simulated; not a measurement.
{"film": "amorphous Ga–Zn oxide (Ga:Zn = 1:1)", "defect": "one added H", "method": "Plane-wave PAW DFT in VASP 6.6.1, with the potentials In_d, Ga_d_GW, Zn, O and H, at 450 eV, in a periodic amorphous cell of about 72 metal atoms, made self-consistent at the one k-point (¼, ¼, ¼). Each run begins with a rough one in PBEsol, which in a charged cell gives a BRMIX warning, as it starts from neutral atoms. Every run is a single point at a structure that r²SCAN relaxed in our DFT code, in a cell that a learned potential had quenched. A defect's structure is a minimum from a search about one site. It needn't be the lowest there, nor its charge the stable one. The cell has one defect for about 100 O, and a uniform background cancels any charge. Its O are matched to the perfect film's by the least movement, which also names any vacant site, and a distance from the defect is from the nearest of that site and its H. The O K edge is the absorption of X-rays by one O's 1s electron, in the dipole approximation, as the mean of three polarisations. The cell is made self-consistent, without spin, with a whole 1s electron or half of one taken from that O and from the cell, in the meta-GGA r²SCAN or LAK. With that density held, the empty levels are found at four special k-points. A line's energy is its level, plus the cost in total energy of the whole hole in the same functional, plus one constant for each method, which puts crystalline ZnO's highest peak at 537.6 eV, the median of seven published spectra, which span 1.1 eV. Lines are Gaussians, 1 eV wide at half height, and there are no vibrations or excitations of a second electron. Everything is for 528 to 548 eV. The edge is where the cross-section first reaches 0.25 Mb, the mean energy is weighted by it, and a peak is a maximum that stands out by 3% of the highest. An initial-state shift is the depth of r²SCAN's 1s level with no hole, less the mean in the perfect cell. For that, the levels of the half of the atoms that lie furthest from the defect are aligned with the perfect cell's. The O is the hydroxyl's, or at a vacancy the one within 4 Å whose level the vacancy changes most, up or down. It's compared with the O at the same site of the perfect film. A film's spectrum would be the mean over all its O. The initial-state shifts aren't corrected for the charged defect's periodic images or background. In, Ga and Zn count as bonded to O within 2.65, 2.35 and 2.5 Å, and to H within 2.45, 2.2 and 2.25, and H to O within 1.3.", "film's_making": "The film is modelled by 8 cubic, periodic and stoichiometric cells of 162 atoms, with no surface and no hydrogen of their own. A learned potential cooled each from a melt, at 10 K/ps from 1,900 to 700 K, at no pressure. r²SCAN relaxed the cells to zero pressure, though a cube keeps a shear stress of about 1 GPa, and aged them: it put a vacancy (neutral, and +2) or a proton at each O, or a hydride beside each metal atom, relaxed, undid that and relaxed again, and kept any form that was over 0.04 eV lower with no O–O or metal–metal bond. A wider search can still find lower ones. A sputtered or ALD film isn't made so, and its structure may differ.", "known_errors": "At three sites in r²SCAN with a whole hole, a 3×3×3 mesh in place of the four k-points changed the cross-section by 1% on average, and moved the edge and peaks by at most 0.1 eV, though a faint peak can come or go. No larger cell was tried, and no second code has repeated a spectrum.", "lab_check": "Six measured peaks of crystalline β-Ga₂O₃, In₂O₃ and Mg(OH)₂ were compared with our nearest ones. On the scale that we had fixed beforehand, from the highest peaks of ZnO and MgO, r²SCAN's with a whole hole were 1.0 eV off on average, or 30% of the peaks' spacing, which misses our bar of 15%. That matched different peaks of MgO, so after seeing the spectra we set the scale here on ZnO alone. On it the miss is 0.5 eV (15%) with a whole hole in either functional, which is no fresh test. Half a hole does as well on the oxides, but gives no separate first peak in the hydroxide. The heights weren't checked, and we found no measured spectrum of a film like these or of a defect.", "series": "O K edges: added H atoms in amorphous Ga–Zn oxide (Ga:Zn = 1:1)", "cell": {"name": "cell 7, site 150", "atoms_with_no_defect": "Ga36 Zn36 O90", "side_Å": 12.69, "film's_density_g/cm³": 5.17}, "charge": "+1", "hydrogen_is": "a hydroxyl", "atoms_within_4_Å_of_the_defect_or_described_below,_by_their_numbers_in_this_cell,_xyz_in_Å": "H 162: 0.00 0.00 0.00; O 88: -0.14 -0.74 0.63; O 129: 0.35 1.71 -0.32; Zn 40: 2.13 0.89 -0.01; Zn 68: -1.23 1.84 0.66; Ga 0: -1.12 -2.13 -0.18; Zn 65: 0.95 -0.79 2.23; O 153: -0.82 -1.59 -1.95; O 131: 2.21 -0.47 -1.67; Ga 21: 0.91 -1.52 -2.48; O 150: -2.86 0.79 0.96; O 85: 2.71 -0.01 1.60; Ga 6: 0.15 2.76 -1.88; O 147: -2.91 -1.90 -0.02; Zn 55: -3.48 -0.01 -0.71; O 135: 0.88 1.67 -3.13; Zn 49: -3.07 -0.99 1.83; O 134: -0.37 -3.67 0.35; O 111: -1.76 -2.10 2.71; O 158: 0.23 -0.19 3.88", "O": "atom 88", "is": "a hydroxyl's O", "neighbours_(and_how_many_O_each_metal_has)": "Ga at 1.88 Å (4 O), Zn at 1.94 Å (4 O); H at 0.981 Å", "from_the_defect_Å": 0.98, "in_the_perfect_film": "Ga at 1.84 Å (4 O), Zn at 1.89 Å (4 O), Zn at 2.07 Å (4 O)", "moved_from_there_Å": 0.24, "initial-state_shift_in_r²SCAN_eV": 0.97, "of_which_the_change_from_the_perfect_film_eV": 1.3, "absorption_in_the_perfect_film": {"cross-section_in_Mb_at_every_0.5_eV_from_528_eV": {"r²SCAN, whole hole": "0.00 0.00 0.00 0.00 0.00 0.00 0.02 0.06 0.18 0.43 0.71 0.95 1.01 0.96 1.02 1.02 0.80 0.67 0.68 0.73 0.78 0.73 0.64 0.64 0.64 0.59 0.51 0.45 0.41 0.42 0.41 0.37 0.33 0.34 0.37 0.37 0.33 0.28 0.25 0.26 0.29", "r²SCAN, half a hole": "0.00 0.00 0.00 0.00 0.00 0.01 0.04 0.11 0.23 0.38 0.57 0.76 0.83 0.93 1.10 1.07 0.91 0.86 0.89 0.96 0.99 0.88 0.80 0.82 0.85 0.76 0.66 0.58 0.56 0.57 0.52 0.44 0.43 0.46 0.48 0.43 0.36 0.30 0.30 0.32 0.29", "LAK, whole hole": "0.00 0.00 0.00 0.00 0.00 0.01 0.02 0.09 0.25 0.52 0.75 0.91 0.92 0.91 1.00 0.97 0.76 0.67 0.68 0.71 0.74 0.67 0.62 0.62 0.62 0.57 0.49 0.43 0.40 0.40 0.39 0.35 0.32 0.33 0.37 0.37 0.31 0.26 0.24 0.27 0.28"}, "peaks_in_eV_(and_Mb)": {"r²SCAN, whole hole": "533.8 (1.02), 535.2 (1.05), 538.0 (0.78), 545.3 (0.38)", "r²SCAN, half a hole": "535.2 (1.13), 537.8 (0.99), 539.9 (0.85), 544.9 (0.48)", "LAK, whole hole": "533.7 (0.94), 535.2 (1.02), 537.9 (0.74), 545.2 (0.38)"}, "edge_eV": {"r²SCAN, whole hole": 532.17, "r²SCAN, half a hole": 532.07, "LAK, whole hole": 532.0}, "mean_energy_eV": {"r²SCAN, whole hole": 538.42, "r²SCAN, half a hole": 538.79, "LAK, whole hole": 538.35}}, "absorption_with_the_defect": {"cross-section_in_Mb_at_every_0.5_eV_from_528_eV": {"r²SCAN, whole hole": "0.00 0.00 0.00 0.00 0.00 0.00 0.00 0.00 0.00 0.01 0.03 0.08 0.22 0.44 0.65 0.80 0.91 1.05 1.26 1.46 1.42 1.15 0.98 1.00 0.98 0.79 0.69 0.61 0.52 0.48 0.42 0.38 0.40 0.41 0.38 0.34 0.33 0.37 0.39 0.36 0.31", "r²SCAN, half a hole": "0.00 0.00 0.00 0.00 0.00 0.00 0.00 0.00 0.00 0.01 0.04 0.11 0.22 0.34 0.46 0.54 0.58 0.67 0.85 0.99 1.09 1.21 1.26 1.34 1.35 1.23 1.11 0.95 0.82 0.68 0.58 0.55 0.56 0.54 0.50 0.46 0.49 0.51 0.47 0.41 0.36", "LAK, whole hole": "0.00 0.00 0.00 0.00 0.00 0.00 0.00 0.00 0.00 0.01 0.03 0.09 0.22 0.44 0.63 0.77 0.89 1.02 1.24 1.46 1.39 1.12 0.96 0.95 0.95 0.80 0.69 0.62 0.52 0.47 0.42 0.39 0.40 0.41 0.37 0.33 0.31 0.35 0.39 0.36 0.31"}, "peaks_in_eV_(and_Mb)": {"r²SCAN, whole hole": "537.7 (1.48), 546.9 (0.39)", "r²SCAN, half a hole": "539.7 (1.37), 546.4 (0.51)", "LAK, whole hole": "537.6 (1.48), 547.0 (0.39)"}, "edge_eV": {"r²SCAN, whole hole": 534.08, "r²SCAN, half a hole": 534.11, "LAK, whole hole": 534.07}, "mean_energy_eV": {"r²SCAN, whole hole": 539.65, "r²SCAN, half a hole": 540.45, "LAK, whole hole": 539.65}}, "change_from_the_perfect_film_eV": {"edge": {"r²SCAN, whole hole": 1.91, "r²SCAN, half a hole": 2.05, "LAK, whole hole": 2.07}, "mean energy": {"r²SCAN, whole hole": 1.23, "r²SCAN, half a hole": 1.65, "LAK, whole hole": 1.3}}, "run_times": ["r²SCAN ground state, with core levels and field gradients, in VASP, 2 runs (162 to 163 atoms): 429 to 645 s each on 16 vCPUs (AMD EPYC, Intel Xeon).", "r²SCAN single point with a core hole, and its absorption at that density, in VASP, 2 runs (162 to 163 atoms): 1,858 to 2,320 s each on 16 vCPUs (AMD EPYC).", "r²SCAN single point with half a core hole, and its absorption at that density, in VASP, 2 runs (162 to 163 atoms): 1,572 to 1,667 s each on 16 vCPUs (AMD EPYC).", "LAK single point with a core hole, and its absorption at that density, in VASP, 2 runs (162 to 163 atoms): 1,545 to 2,010 s each on 16 vCPUs (AMD EPYC).", "LAK ground state, with core levels and field gradients, in VASP, 2 runs (162 to 163 atoms): 380 to 565 s each on 16 vCPUs (AMD EPYC, Intel Xeon)."]}